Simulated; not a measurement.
{"formula": "Y2Pd3Si5", "space_group": "Ibam", "property": "relaxed structure and formation energy", "method": {"name": "r²SCAN", "program": "dft", "known_error": "On alloys and other crystals with few anions or none in our tests, it missed measured formation enthalpies by 0.05 eV per atom and volumes by 1.5% on average. Its competing phases and elements may have used any of our builds. Put on one zero, their energies agreed within 0.13 meV per atom in nine of ten, but about one magnetic run in fifty ended in another state."}, "notes": ["A learned potential took the relaxation's first steps, and DFT finished it. No distortion of lower symmetry was looked for, except any that an order of spins or orbitals brings, so the crystal may be unstable against one.", "The hull is built from a list of measured and predicted phases of these elements, in the same method. Most of those were relaxed by a learned potential and then loosely by DFT, which in a few left the potential's cell as it was.", "In our tests the cohesive energies of 22 transition metals missed by 0.4 eV per atom on average, and a compound carries its elements' errors in proportion.", "The states at the Fermi level are averaged over about 0.1 eV.", "A label such as Pd1 counts that element's sites, in the structure's order.", "The formation energy is relative to hcp Y (ferromagnetic in r²SCAN, unlike the real metal; the moments lower that metal by about 40 meV per Y atom), fcc Pd (ferromagnetic in r²SCAN, unlike the real metal; the moments lower that metal by about 10 meV per Pd atom) and diamond Si.", "Our list of phases has no other structure of this formula, so none was compared."], "values": {"formation_energy_eV_per_atom": -0.826, "energy_above_hull_meV_per_atom": 19, "cohesive_energy_eV_per_atom": 5.21, "band_gap_eV": 0.0, "states_at_fermi_level_per_eV_per_atom": 0.24, "unenhanced_sommerfeld_coefficient_mJ_per_K2_per_mol_of_atoms": 0.57, "density_g_per_cm3": 6.27, "volume_Å3_per_atom": 16.88, "magnetic_order": "none", "dimensions_of_bonding": 3, "is_polar": false, "nearest_neighbours_Å": {"Pd–Si": 2.37, "Y–Si": 3.02}, "neighbours": {"Y": "10 Si at 3.02 to 3.24 Å and 7 Pd at 3.11 to 3.43 Å", "Pd1": "6 Si (4 at 2.49 and 2 at 2.60 Å), 2 Pd at 2.95 Å and 4 Y at 3.37 Å", "Pd2": "5 Si (1 at 2.37, 2 at 2.42 and 2 at 2.44 Å) and 4 Y (1 at 3.11, 2 at 3.19 and 1 at 3.29 Å)", "Si1": "4 Pd at 2.44 Å, 2 Si at 2.95 Å and 4 Y at 3.11 Å", "Si2": "3 Pd (2 at 2.42 and 1 at 2.60 Å), 2 Si at 2.46 Å and 4 Y (2 at 3.22 and 2 at 3.24 Å) [3 more Si at 2.95 to 3.16 Å]", "Si3": "3 Pd (1 at 2.37 and 2 at 2.49 Å), 2 Si at 2.46 Å and 4 Y (1 at 3.02, 1 at 3.08 and 2 at 3.17 Å)"}, "lowest_mixture_of_other_formulas": [{"formula": "YPd2Si2", "space_group": "I4/mmm", "share_of_atoms": 0.5, "formation_energy_eV_per_atom": -0.976, "structure_is_from": "the Materials Project"}, {"formula": "YPdSi2", "space_group": "Pnma", "share_of_atoms": 0.4, "formation_energy_eV_per_atom": -0.893, "structure_is_by_analogy": true}, {"formula": "Si", "share_of_atoms": 0.1}], "energy_above_that_mixture_meV_per_atom": 19}, "structure": {"cell": {"a": 9.933, "b": 11.53, "c": 5.897}, "sites": [["Y", "8j", 0.233, 0.3722, 0], ["Pd", "4a", 0, 0, 0.25], ["Pd", "8j", 0.1116, 0.6381, 0], ["Si", "4b", 0.5, 0, 0.25], ["Si", "8g", 0, 0.2256, 0.25], ["Si", "8j", 0.1514, 0.1146, 0]], "relaxed_in": "r²SCAN", "before_relaxation": {"source": "a calculated one from the Alexandria database", "space_group": "Ibam", "cell": {"a": 9.992, "b": 11.571, "c": 5.935}, "sites": [["Y", "8j", 0.2326, 0.3722, 0], ["Pd", "4a", 0, 0, 0.25], ["Pd", "8j", 0.1115, 0.6384, 0], ["Si", "4b", 0.5, 0, 0.25], ["Si", "8g", 0, 0.2251, 0.25], ["Si", "8j", 0.1522, 0.1145, 0]]}}, "notes_on_the_results": {"notes": ["The relaxed crystal is itself among the listed phases, one built by analogy with a form of Sm₂Pd₃Si₅.", "No lower state came from starting with parallel spins.", "Its electrons could fill whole bands, but these overlap the next by at least 0.88 eV."]}, "run_times": {"relaxation_and_ground_state": ["The learned potential PET-MAD, first guess at the structure, which DFT may not use (20 atoms): 17 s on 4 vCPUs (AMD EPYC).", "r²SCAN single point, 2 runs (20 atoms): 16 s (96 k-points, light settings) and 26 s (32 k-points, spin-polarised) on 4 vCPUs (AMD EPYC).", "r²SCAN single point, 3 runs (20 atoms): from 7 s to 10 s (both of those: 96 k-points, spin-polarised, light settings) on 16 vCPUs (AMD EPYC), summing to 26 s.", "r²SCAN relaxation (20 atoms, 144 k-points, 6 steps): 19 s on 16 vCPUs (AMD EPYC).", "r²SCAN single point with band energies (20 atoms, 144 k-points, bands at 139 k-points): 21 s on 16 vCPUs (AMD EPYC).", "Together these used 22 vCPU-minutes."]}}